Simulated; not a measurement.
{"formula": "K2SrPbF8", "space_group": "P2/m", "property": "electric field gradients and quadrupole couplings", "method": {"name": "r²SCAN", "program": "dft", "known_error": "In our tests on 74 crystals, 83 quadrupole couplings of various elements lay typically 10% from the measured ones, and within 25% four times in five, though small ones can be far off."}, "notes": ["The gradients are for atoms at rest. Vzz is the tensor's principal value of largest size. A coupling is the size of eQVzz/h, for the isotope's tabulated quadrupole moment Q (Stone, IAEA, INDC(NDS)-0833, 2021). A site's number counts its element's sites in the structure's order.", "Spin–orbit coupling is left out, which can move the gradients at and beside Pb. In our tests it moved some heavy elements' by next to nothing, and Bi's in Bi₂Se₃ by over half.", "We haven't compared a gradient at Pb with measurement, so the known error doesn't cover it.", "The remaining notes are on the crystal's structure and ground state.", "The gap of a halide in r²SCAN is typically 25 to 35% too narrow, by our tests."], "caution": "Some of these results are doubtful; see the notes after them.", "values": {"sites": {"K": {"Vzz_1e21_V_per_m2": 2.35, "asymmetry": 0.99, "isotope": "39K", "quadrupole_coupling_size_MHz": 3.43, "highest_NQR_line_MHz": 1.97}, "Sr": {"Vzz_1e21_V_per_m2": -8.76, "asymmetry": 0.51, "isotope": "87Sr", "quadrupole_coupling_size_MHz": 64.6, "highest_NQR_line_MHz": 10.5}, "Pb": {"Vzz_1e21_V_per_m2": 28.7, "asymmetry": 0.19}, "F1": {"Vzz_1e21_V_per_m2": 1.54, "asymmetry": 0.24}, "F2": {"Vzz_1e21_V_per_m2": 11.8, "asymmetry": 0.44}, "F3": {"Vzz_1e21_V_per_m2": 13.4, "asymmetry": 0.18}}}, "structure": {"cell": {"a": 3.994, "b": 7.975, "c": 6.158, "beta": 93.46}, "sites": [["K", "2i", 0, 0.2487, 0], ["Sr", "1g", 0.5, 0, 0.5], ["Pb", "1h", 0.5, 0.5, 0.5], ["F", "2m", 0.0125, 0, 0.7317], ["F", "2n", 0.0371, 0.5, 0.3033], ["F", "4o", 0.4656, 0.2898, 0.7077]], "relaxed_in": "r²SCAN", "starting_structure": "a calculated one from the Alexandria database"}, "ground_state": {"method": "r²SCAN", "program": "dft", "energy_above_hull_meV_per_atom": 54, "magnetic_order": "none"}, "notes_on_the_results": {"notes": ["Where the asymmetry is near 1, Vzz's sign and axis say little."]}, "run_times": {"this_property": ["r²SCAN single point with electric field gradients (12 atoms, 216 k-points): 9 s on 4 vCPUs (AMD EPYC)."]}}